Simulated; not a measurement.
{"film": "TiN", "face": "TiN(100)", "precursor": "Ti(CH3CH(CH3)O)4", "co_reactants": ["(CH3)2NNH2"], "about": "A calculated cycle of thermal atomic layer deposition (ALD), in growth on one face of the film itself, so it says nothing of nucleation on another material. Its values are calculated, and use a measurement only where they say so. The precursor and the process may never have been tried, and volatility wasn't calculated. * marks an adsorbed species, (g) a gas and (s) a solid. Formulas show which atoms are joined, and no multiple bonds.", "caveat": "In rev-vdW-DF2's tests of this slab with Cl, CO and an adatom, a finer k-mesh than the energies' moved an energy of adsorption by up to 0.03 eV (1.4%), a wider cell (where the site was the same) by 0.010 eV (0.5%), and more held layers by 0.12 eV (6.2%), where the percentages are of those energies' mean size. Its low work function can bring the program's warning of density in the vacuum, but 7.5 Å more vacuum moved the energies of NH₃, NH₂ and Br by under 0.001 eV (0.1% of their binding). Vibrations are taken on a rigid slab, so by the reduced mass the stretch of a bond to one of its N, other than H's, can be a quarter or more too low.", "series": ["Thermal ALD on TiN(100) with (CH3)2NNH2, in which the metal's precursor changes", "Thermal ALD on TiN(100) from Ti(CH3CH(CH3)O)4, in which the co-reactant changes", "Thermal ALD from Ti(CH3CH(CH3)O)4 and (CH3)2NNH2, in which the film or its face changes"], "conditions": "Ti(CH3CH(CH3)O)4 at 10 Pa for 2 s, then (CH3)2NNH2 at 100 Pa for 10 s, each followed by 5 s in vacuum.", "method": {"slab": "The slab was cut from the crystal at rev-vdW-DF2's lattice (a = 4.230 Å), and is 6.4 Å thick, with its lowest 50% of atoms held and N and Ti outermost. In rev-vdW-DF2 it had the lowest surface energy of 6 endings with the film's own formula, of 6 low-index faces that aren't polar, each in its smallest cell.", "dft": "Plane-wave PAW DFT in our DFT code. Each adsorbed fragment and each step was calculated alone on a slab about 11 to 14 Å wide. Learned potentials proposed poses and paths, and rev-vdW-DF2 gave the structures and the adsorbates' harmonic vibrations. r²SCAN+rVV10, optB88-vdW and RPBE are single points on those. optB88-vdW is close kin to rev-vdW-DF2, so their agreement shows little. RPBE has no dispersion, and can leave a molecule unbound on those structures, which acts as a false barrier to its landing, so its kinetics means little for bulky precursors.", "network": "The steps were listed by rule: the loss of each ligand, the scissions of small fragments, chosen transfers of H and of ligands, and the ways to volatile products. A step outside that list may be faster. A metal complex or silane that any of our cycles doses is taken only in the pose in which it lands, even where a step makes it on the face. Some have a form that is lower by 0.2 to about 2 eV, so such a step can be far too slow. A larger ligand breaks down only by the one or two routes that a rough search with the learned potential PET-MAD found easiest, and takes H in one order. That choice matters: for one Ru precursor, adding other cycles' carbon fragments cut the growth 7 to 600 times, and the precursor's own deposition thousands of times. On a nitride the metal can also take one NH3, or a fragment of it, which may have fewer H as ligands leave. It keeps that while its other ligands leave in one assumed order. The metal and its N then join a nitride as at a kink, bare or with one adsorbed O, or in the further run with one halogen, and nitrides can grow in every run. No N bridges two adsorbed metal atoms, and the slab's own N can be bonded to, but leaves only by way of the solid. An amine or a hydrazine gives the metal N only by breaking on the face. For crowding, species with only N, H and the metal count as a co-reactant's, whichever reactant brought their N.", "rates": "Harmonic transition-state theory, on the adsorbates' own modes less a saddle's lowest, with those under 50 cm⁻¹ raised to that, and ideal gases with their full entropy. There's no tunnelling, and equivalent paths count once. Diffusion and a molecule's landing in its adsorbed state are assumed to have no barrier. An atom joins or leaves a solid, with no barrier, as a bare adatom. On a flat face a lone one usually lies well above the solid, so the last ligand may leave more easily at a real step or island. A metal atom can also do so with one of the face's O, as at a kink, and in a further run with one halogen. Either can give etching, which may or may not be real. Where DFT's layers of a compound film's own elements, or of Al or Zn, gather into islands, atoms also pass straight between those and the solids, which can speed etching as well as growth, though a step's values are a lone adatom's. Other atoms first have to leave theirs.", "simulation": "Our own mean-field rate equations, with 15 sites a nm² and nothing fitted to measurements, ran from the clean face for up to 100 cycles. Residues can go on building up for thousands, so even a growth that isn't marked as still changing may later fall, or stop. By-products never return, one with a metal, Si or B but no C or H leaves no faster than its vapour pressure in that functional allows (where it isn't also a reactant, and the calculated solids and 100 Pa of O2 can make it up; RPBE's is often many powers of ten above the others', and can give false etching), and the face keeps its structure. In a cycle, residues stay on top and block the face, and a solid that their chemical potentials favour is only noted. The precursor was also run by itself, on the steps that all its cycles on this face share, and once more with its metal's carbides, nitrides, oxides and phosphides free to grow and one atomic layer of the film within reach. Any carbon of its own can also become graphite, with no barrier, in a third such run, and in no other. In those three its own O, and its N except on a nitride, are crowded as its other fragments are. No other solid has a surface of its own, so the model can miss the growth of an oxide that ends a real window. The cycles ended sooner only where they repeated exactly, or were very slow to integrate. Any others are marked as still changing if their deposit varied by over 5% plus 0.005 atoms a nm² in the last 30, unless they swing. A swing's mean can depend on the time steps. The metal and each calculated compound of the film's two elements can grow, with no barrier to nucleation or to mixing, though a bare metal atom reaches a compound only through its pure solid, and one atomic layer of the earlier film can react in each cycle, or in the whole of a reactant's run by itself. Many windows rest on that depth. Bare foreign adatoms that are under 1e-20 a site name no solid, unless the face also holds islands of them, or bare carbon chains.", "crowding": "A fragment's binding weakens as in DFT's layers of it, or of one with the same two or more atoms other than H, and steeply beyond the densest, which a small cell can make too sharp for a large ligand. Any other, and NH3, is raised by the layer's spreading pressure times its van der Waals footprint, and if it's volatile by at most its binding. Any attraction in DFT's layers is left out, unless single atoms gather into islands. A gas with a calculated vapour pressure counts as volatile above 1e-4 Pa, a sharp switch that can itself start or stop the growth. Only this cycle's own layers lend their curves, so another cycle on this face may crowd the same fragment differently. A molecule that may lie on top of the layer takes almost no room, so one that evaporates slowly can pile up past a layer. A metal complex's saddle is raised as its reactants are, and any other by the mean of its two sides. There are no hydrogen bonds between unlike species, so NH3 and H2O are hindered too much. In 5678 of our rev-vdW-DF2 calculations of a fragment or a saddle in a layer of another, made after this rule was chosen, the mean rise was 0.52 eV, and 0.80 eV by this rule, whose mean error was 0.50 eV (77% of the rises' mean size). 40% of those layers were of O, CO, Cl or F, and 75% on pure metals. A full layer can jam, since a step's products need their whole size in it, which can give a false lack of growth. Growth can be very sensitive to those sizes: making one residue 7% smaller cut one cycle's a hundredfold, and giving fragments that differ only in H their own sizes, in place of one, moved some onsets by over 200 K, in several functionals alike. The model also assumes that H crowds only H, that bare metal atoms crowd only each other, that a co-reactant's own O, N, halogen, Si, B, Al or Zn species crowd only each other (but for O beside a halide or oxide precursor), and that all the rest crowd each other. In DFT's layers those groups do crowd each other. The assumption stands in for a real layer's defects and for reactions on top of it, so the groups' amounts can add up to more than a real face holds. One further run has a single group. Where a layer was calculated in two cells, and its lone fragment binds more strongly in the wider one than in the narrower, that gain is left out, as is any smaller repulsion."}, "checks_against_measurements": ["This model missed our pass mark against published processes (70% of each outcome right, and temperatures within 50 K, better than guessing their median and 75% in order). So did an earlier version, whose cases guided its changes. It ran at its own doses, on flat faces, and is fitted to no case, but wasn't built blind to any. Growth counted, self-limited or not, at any temperature that the paper tried, unless one foreign solid stayed favoured. The figures are rev-vdW-DF2's. Its new cases are too few for a pass. Of 6 processes that grew the metal, it grew it in 3, but all of those are just old cases with one more dose. In 6 that grew an oxide or a nitride, it grew no metal, but nothing else either. For 7 precursors, its temperatures of decomposition were a mean 219 K from the published ones (42% of the absolute temperature; +162 K with its sign), or 120 K (23%; +40 K) if their carbon can become graphite, against 85 K for guessing their median. Many of the published ones are only upper bounds, and one is disputed. On the old cases, which are no test of the changes, it grew the metal in 19 of the 24 that did (RPBE in 4, and rev-vdW-DF2 in 2 if every adsorbate crowds every other), and wrongly in 3 of the 11 that didn't. It was off by 78 K (16%; +58 K) in 18 lowest reported temperatures of growth, against 47 K for guessing, and by 267 K (50%; +255 K) in 8 of decomposition, or 126 K (24%; +37 K) with graphite, against 86 K. Temperatures outside 50 to 650 °C count as those ends, and without graphite 9 of the 15 precursors didn't decompose below 650 °C. Most of the processes that grew the metal burn the ligands of Ru, Rh or Ir, and none confirms the model's growth from a chloride, or of a silicide or an aluminide.", "The model also missed our pass mark on published processes for Co, Cu, Ni, Pt, W and four nitrides, with no silicide or aluminide among them. They were listed beforehand, but the model was then changed after runs on closely related cycles, and a few weren't calculated. In rev-vdW-DF2 it grew the metal in 13 of 15 that did (7 if every adsorbate crowds every other, and 4 in RPBE), though two of those were only a Cu precursor's own decomposition. The count stayed at 13 until more of nitrogen's steps were added, which made it 14, but that came after these results had been seen, so the gain is no test. It grew the metal in just 2 of 12 more that had been set aside as poorer tests. It grew a conducting nitride in 2 of 10 that did, and only from 450 °C. Of 28 that gave an oxide, another nitride or nothing, it wrongly grew the conductor in 11 (4 with that crowding), and nothing in 14. With O₂ or O₃ as the only co-reactant, all 12 processes of Co, Cu, Ni and W really gave oxides, but it gave the metal in 7. It was off by a mean 122 K (23% of the absolute temperature; +89 K with its sign) in 11 lowest reported temperatures of growth, most of all on the nitrides, against 79 K for guessing their median. In 11 temperatures of decomposition, many only bounds and none on Cu or Ni, it was off by 264 K (51%; +264 K), or 135 K (26%; +84 K) with graphite, against 66 K. Those figures count as 650 °C the 2 that didn't grow below that, and the 7 that didn't decompose (1 with graphite).", "Against the tabulated enthalpies of 26 whole reactions of 12 precursors (halides, carbonyls and RuO₄), for each molecule of precursor, the mean absolute error was 1.57 eV (47% of the mean size) in rev-vdW-DF2, 1.59 (47%) in r²SCAN+rVV10, 1.94 (57%) in optB88-vdW and 1.76 (52%) in RPBE. Every one was too far uphill in every method, so the methods' spread doesn't show this error. VASP repeated three of them in all but RPBE, and was a further 0.05 to 0.36 eV uphill (2% to 13% of the error). In rev-vdW-DF2, 93 differences between them of over 0.3 eV (5.1 on average) were 15% off, and 95% had the right sign. So rev-vdW-DF2 missed our pass mark (0.5 eV and 15%). For 3 that burn two precursors' ligands, the mean absolute error was 5.53 eV (8.9% of the mean size) in rev-vdW-DF2, 4.46 (7.1%) in r²SCAN+rVV10, 5.67 (9.1%) in optB88-vdW and 4.88 (7.8%) in RPBE. So rev-vdW-DF2 missed our pass mark (the same).", "Against 15 barriers of small molecules on Ru, Rh, Ir and NiAl, derived from measurements (three are those of functionals that match molecular beams, one of them RPBE), the mean absolute error was 0.41 eV (46% of the mean size) in rev-vdW-DF2, 0.50 (55%) in r²SCAN+rVV10, 0.35 (39%) in optB88-vdW and 0.16 (18%) in RPBE. On average rev-vdW-DF2 put the 7 from the gas 0.56 eV (77%) too low, the 5 splittings on the surface 0.29 eV (31%) too low and the 3 recombinations 0.28 eV (22%) too high. In rev-vdW-DF2, 29 differences between them of over 0.2 eV (0.87 on average) were 58% off, and 86% had the right sign. So rev-vdW-DF2 missed our pass mark (0.2 eV and 25%, with differences under 50% off and 85% right in sign). RPBE met it. Trends between faces are barely tested. No measured case had a halogen, a precursor or a large ligand, or was on Mo or a silicide.", "Against 9 binding energies of H, O and small molecules on Ru, Rh and Ir, derived from measurements, the mean absolute error was 0.33 eV (29% of the mean size) in rev-vdW-DF2, 0.49 (43%) in r²SCAN+rVV10, 0.33 (29%) in optB88-vdW and 0.29 (25%) in RPBE. In rev-vdW-DF2, all of them were too strong. RPBE's error is mostly that of NH₃ and two alkanes, which it binds too weakly or not at all. In rev-vdW-DF2, 7 differences between them of over 0.2 eV (0.61 on average) were 25% off, and 100% had the right sign. So rev-vdW-DF2 missed our pass mark (0.2 eV and 25%, with differences under 50% off and 85% right in sign). Trends between faces are barely tested. No measured case had a halogen, a precursor or a large ligand, or was on Mo or a compound."], "this_network": {"fragments": 120, "steps": {"with a saddle": 233, "with no saddle on their lowest proposed path": 5, "with an estimated top": 3}, "layers": 18}, "how_steps_are_given": "Each functional's list is the reaction energy and the barrier (electronic, in eV), and log10 of the rate constant per second at 200, 300 and 400 °C. All are for the bare face, and count from reactants that lie apart, so crowding changes them. A rate is the constant times each reactant's coverage, and a landing's is for one site at its dose's pressure. The bonds and the prefactor are rev-vdW-DF2's, and the prefactor goes with the electronic barrier at 300 °C. The lists of fastest steps rank only scissions, chosen transfers and desorption, and not additions or most other reverse steps, which may be faster.", "cycle": {"simulation": "rev-vdW-DF2's at 425 °C", "outcome": "self-limited growth", "its last cycle's balance for each Ti atom, to two figures, without traces but with side reactions, which an endless supply of gas can make huge": "Ti(CH3CH(CH3)O)4(g) + 8.5e+06 (CH3)2NNH2(g) → TiN(s) + 0.14 CH3CH(CH3)OH(g) + 2.9 CH3C(CH3)O(g) + 0.37 CH3CH2CH3(g) + 0.63 CH3CHCH2(g) + 51000 HN(CH3)2(g) + 8.4e+06 CH3NCH2(g) + 0.095 N2H4(g) + 460 NHNH(g) + 2700 H2(g) + 18000 N2(g) + 8.4e+06 NH3(g) + H2O(g)", "route": "One closed route along that cycle's net flows, for one unit of TiN. Others run beside it, so its net reaction needn't be the balance.", "net": {"reaction": "Ti(CH3CH(CH3)O)4(g) + (CH3)2NNH2(g) → TiN(s) + 3 CH3C(CH3)O(g) + CH3CH2CH3(g) + HN(CH3)2(g) + 1/2 H2(g) + H2O(g)", "electronic energy, and free energy at 200, 300 and 400 °C with each gas at 1 bar, in eV": {"rev-vdW-DF2": [1.22, -2.67, -3.38, -4.09], "r²SCAN+rVV10": [1.41, -2.47, -3.18, -3.89], "optB88-vdW": [1.38, -2.5, -3.22, -3.92], "RPBE": [0.43, -3.46, -4.17, -4.88]}, "agreement": "The functionals agree on the sign at 300 °C, where they differ by up to 0.99 eV, or 28% of its mean size."}, "doses": [{"dose": "Ti(CH3CH(CH3)O)4", "sum": "Ti(CH3CH(CH3)O)4(g) → TiO(CH3CH(CH3)O)2* + CH3C(CH3)O(g) + CH3CH2CH3(g)", "steps": [{"step": "Ti(CH3CH(CH3)O)4(g) → Ti(CH3CH(CH3)O)4*", "rev-vdW-DF2": [-3.91, 0.0, 3.7, 3.6, 3.6], "r²SCAN+rVV10": [-4.61, 0.0, 3.7, 3.6, 3.6], "optB88-vdW": [-4.37, 0.0, 3.7, 3.6, 3.6], "RPBE": [-0.33, 0.0, -3.4, -3.9, -4.2]}, {"step": "Ti(CH3CH(CH3)O)4* → TiO(CH3CH(CH3)O)3* + CH3CHCH3*", "rev-vdW-DF2": [-0.27, 1.17, 2.6, 4.6, 6.0], "r²SCAN+rVV10": [-0.52, 1.16, 2.7, 4.6, 6.0], "optB88-vdW": [-0.32, 1.12, 3.0, 5.0, 6.3], "RPBE": [-0.64, 1.14, 2.9, 4.8, 6.2], "bonds_at_the_saddle": "C–O 2.09 Å", "log10_prefactor": 14.8}, {"step": "TiO(CH3CH(CH3)O)3* → TiO(CH3CH(CH3)O)2* + CH3CH(CH3)O*", "rev-vdW-DF2": [0.92, 1.43, -2.2, 0.4, 2.3], "r²SCAN+rVV10": [1.03, 1.54, -3.3, -0.5, 1.5], "optB88-vdW": [0.98, 1.42, -2.1, 0.5, 2.3], "RPBE": [0.32, 1.35, -1.4, 1.1, 2.9], "bonds_at_the_saddle": "Ti–O 3.60 Å", "log10_prefactor": 13.0}, {"step": "CH3CH(CH3)O* → CH3C(CH3)O* + H*", "rev-vdW-DF2": [1.31, 1.33, 0.1, 2.3, 3.9], "r²SCAN+rVV10": [1.14, 1.38, 0.2, 2.6, 4.3], "optB88-vdW": [1.21, 1.32, 0.9, 3.2, 4.7], "RPBE": [1.56, 1.56, -2.5, 0.2, 2.1], "bonds_at_the_saddle": "C–H 2.51 Å", "log10_prefactor": 14.1}, {"step": "CH3C(CH3)O* → CH3C(CH3)O(g)", "rev-vdW-DF2": [0.96, 0.96, 8.7, 10.4, 11.5], "r²SCAN+rVV10": [1.32, 1.32, 4.9, 7.2, 8.8], "optB88-vdW": [1.14, 1.14, 6.7, 8.8, 10.1], "RPBE": [-0.02, 0.0, 13.0, 13.1, 13.1], "log10_prefactor": 18.8}, {"step": "CH3CHCH3* + H* → CH3CH2CH3*", "rev-vdW-DF2": [-1.07, 0.38, 8.1, 8.9, 9.5], "r²SCAN+rVV10": [-0.82, 0.6, 5.8, 7.0, 7.9], "optB88-vdW": [-0.97, 0.55, 6.4, 7.5, 8.3], "RPBE": [-1.31, 0.48, 7.1, 8.1, 8.8], "bonds_at_the_saddle": "C–H 1.65 Å", "log10_prefactor": 12.3}, {"step": "CH3CH2CH3* → CH3CH2CH3(g)", "rev-vdW-DF2": [0.35, 0.35, 12.1, 12.6, 12.9], "r²SCAN+rVV10": [0.43, 0.43, 11.3, 11.9, 12.3], "optB88-vdW": [0.45, 0.45, 11.1, 11.7, 12.2], "RPBE": [-0.23, 0.0, 13.0, 13.1, 13.1], "log10_prefactor": 15.7}]}, {"dose": "(CH3)2NNH2", "sum": "TiO(CH3CH(CH3)O)2* + (CH3)2NNH2(g) → TiN(s) + 2 CH3C(CH3)O(g) + HN(CH3)2(g) + 1/2 H2(g) + H2O(g)", "steps": [{"step": "TiO(CH3CH(CH3)O)2* → TiO(CH3CH(CH3)O)* + CH3CH(CH3)O*", "rev-vdW-DF2": [1.24, 1.98, -8.4, -4.7, -2.2], "r²SCAN+rVV10": [1.2, 1.98, -8.4, -4.7, -2.2], "optB88-vdW": [1.21, 1.92, -7.8, -4.2, -1.8], "RPBE": [1.07, 2.05, -9.1, -5.3, -2.7], "bonds_at_the_saddle": "Ti–O 3.40 Å", "log10_prefactor": 12.7}, {"step": "TiO(CH3CH(CH3)O)* → TiO* + CH3CH(CH3)O*", "rev-vdW-DF2": [1.43, 1.85, -6.8, -3.4, -1.0], "r²SCAN+rVV10": [1.52, 1.96, -7.9, -4.3, -1.7], "optB88-vdW": [1.43, 1.86, -6.8, -3.4, -1.0], "RPBE": [1.29, 1.83, -6.6, -3.2, -0.8], "bonds_at_the_saddle": "Ti–O 3.62 Å", "log10_prefactor": 12.9}, {"step": "(CH3)2NNH2(g) → (CH3)2NNH2*", "rev-vdW-DF2": [-1.15, 0.0, 5.0, 5.0, 4.9], "r²SCAN+rVV10": [-1.3, 0.0, 5.0, 5.0, 4.9], "optB88-vdW": [-1.26, 0.0, 5.0, 5.0, 4.9], "RPBE": [-0.02, 0.0, -0.4, -0.2, 0.0]}, {"step": "(CH3)2NNH2* → CH3N(CH3)NH* + H*", "rev-vdW-DF2": [0.29, 0.7, 6.5, 7.5, 8.2], "r²SCAN+rVV10": [0.08, 0.67, 6.8, 7.8, 8.5], "optB88-vdW": [0.17, 0.72, 6.2, 7.3, 8.0], "RPBE": [0.23, 0.75, 5.8, 7.0, 7.8], "bonds_at_the_saddle": "N–H 1.47 Å", "log10_prefactor": 13.6}, {"step": "CH3CH(CH3)O* → CH3C(CH3)O* + H*", "times": "2", "values": "as above"}, {"step": "CH3N(CH3)NH* → N(CH3)2* + NH*", "rev-vdW-DF2": [-0.4, 0.96, 4.0, 5.7, 6.9], "r²SCAN+rVV10": [-0.61, 0.93, 4.3, 5.9, 7.1], "optB88-vdW": [-0.56, 0.87, 4.9, 6.4, 7.5], "RPBE": [-0.79, 0.92, 4.4, 6.0, 7.1], "bonds_at_the_saddle": "N–N 1.99 Å", "log10_prefactor": 14.1}, {"step": "CH3C(CH3)O* → CH3C(CH3)O(g)", "times": "2", "values": "as above"}, {"step": "N(CH3)2* + H* → HN(CH3)2*", "rev-vdW-DF2": [-0.65, 0.46, 7.0, 8.0, 8.6], "r²SCAN+rVV10": [-0.45, 0.67, 4.9, 6.2, 7.1], "optB88-vdW": [-0.53, 0.62, 5.4, 6.6, 7.4], "RPBE": [-0.55, 0.59, 5.6, 6.8, 7.6], "bonds_at_the_saddle": "N–H 1.53 Å", "log10_prefactor": 12.0}, {"step": "HN(CH3)2* → HN(CH3)2(g)", "rev-vdW-DF2": [1.03, 1.03, 6.9, 8.6, 9.7], "r²SCAN+rVV10": [1.15, 1.15, 5.6, 7.5, 8.8], "optB88-vdW": [1.12, 1.12, 5.9, 7.7, 9.0], "RPBE": [0.19, 0.19, 13.0, 13.1, 13.1], "log10_prefactor": 17.6}, {"step": "TiO* → Ti(s) + O*, as at a kink, with no saddle by assumption", "reaction_energy_eV": {"rev-vdW-DF2": 0.08, "r²SCAN+rVV10": -0.1, "optB88-vdW": 0.05, "RPBE": -0.38}}, {"step": "2 H* → H2*", "times": "1/2", "rev-vdW-DF2": [-0.61, 0.27, 9.3, 9.9, 10.3], "r²SCAN+rVV10": [-0.36, 0.49, 7.0, 8.0, 8.7], "optB88-vdW": [-0.51, 0.43, 7.6, 8.5, 9.1], "RPBE": [-0.54, 0.39, 8.1, 8.9, 9.4], "bonds_at_the_saddle": "H–H 1.19 Å", "log10_prefactor": 12.3}, {"step": "H2* → H2(g)", "times": "1/2", "rev-vdW-DF2": [0.12, 0.12, 13.0, 13.1, 13.1], "r²SCAN+rVV10": [0.17, 0.17, 12.6, 12.7, 12.8], "optB88-vdW": [0.13, 0.13, 13.0, 13.1, 13.1], "RPBE": [-0.07, 0.0, 13.0, 13.1, 13.1], "log10_prefactor": 14.1}, {"step": "2 NH* → NH2* + N*", "rev-vdW-DF2": [0.26, 1.02, 1.9, 3.6, 4.9], "r²SCAN+rVV10": [0.46, 1.25, -0.5, 1.6, 3.2], "optB88-vdW": [0.47, 1.26, -0.6, 1.5, 3.1], "RPBE": [0.64, 1.52, -3.4, -0.7, 1.2], "bonds_at_the_saddle": "N–H 1.25 Å, N–H 1.39 Å", "log10_prefactor": 12.6}, {"step": "NH2* + O* → NH* + OH*", "rev-vdW-DF2": [0.64, 0.64, 6.8, 7.7, 8.3], "r²SCAN+rVV10": [0.66, 0.67, 6.3, 7.3, 8.0], "optB88-vdW": [0.65, 0.68, 6.2, 7.2, 7.9], "RPBE": [0.68, 0.81, 4.8, 6.1, 7.0], "bonds_at_the_saddle": "N–H 1.41 Å, H–O 1.16 Å", "log10_prefactor": 13.3}, {"step": "Ti(s) + N* → TiN(s)", "reaction_energy_eV": {"rev-vdW-DF2": -4.82, "r²SCAN+rVV10": -5.01, "optB88-vdW": -4.89, "RPBE": -4.43}}, {"step": "OH* + H* → H2O*", "rev-vdW-DF2": [0.07, 0.48, 6.6, 7.6, 8.2], "r²SCAN+rVV10": [0.32, 0.71, 4.2, 5.6, 6.6], "optB88-vdW": [0.23, 0.66, 4.8, 6.1, 7.0], "RPBE": [0.17, 0.63, 5.0, 6.3, 7.1], "bonds_at_the_saddle": "O–H 1.31 Å", "log10_prefactor": 11.8}, {"step": "H2O* → H2O(g)", "rev-vdW-DF2": [0.61, 0.61, 9.5, 10.4, 11.1], "r²SCAN+rVV10": [0.72, 0.72, 8.4, 9.5, 10.3], "optB88-vdW": [0.64, 0.64, 9.2, 10.2, 10.8], "RPBE": [0.19, 0.19, 13.0, 13.1, 13.1], "log10_prefactor": 15.8}]}]}, "competing_reactions": {"fastest_steps_of_each_reactant_and_ligand": {"Ti(CH3CH(CH3)O)4*": [{"step": "Ti(CH3CH(CH3)O)4* → TiO(CH3CH(CH3)O)3* + CH3CHCH3*", "values": "as above"}, {"step": "Ti(CH3CH(CH3)O)4* → Ti(CH3CH(CH3)O)3* + CH3CH(CH3)O*", "rev-vdW-DF2": [1.26, 1.59, -2.9, 0.0, 2.0], "r²SCAN+rVV10": [1.48, 1.73, -4.4, -1.2, 1.0], "optB88-vdW": [1.37, 1.6, -3.1, -0.1, 1.9], "RPBE": [0.16, 1.29, 0.2, 2.6, 4.2], "bonds_at_the_saddle": "Ti–O 3.66 Å", "log10_prefactor": 13.9}, {"step": "Ti(CH3CH(CH3)O)4* + H* → Ti(CH3CH(CH3)O)3* + CH3CH(CH3)OH*", "note": "Its top is the highest of several saddles.", "rev-vdW-DF2": [1.48, 1.64, -4.9, -1.5, 0.8], "r²SCAN+rVV10": [1.95, 2.01, -8.8, -4.8, -2.0], "optB88-vdW": [1.73, 1.78, -6.4, -2.8, -0.2], "RPBE": [0.42, 1.14, 0.4, 2.9, 4.5], "bonds_at_the_saddle": "Ti–O 3.91 Å, O–H 0.99 Å", "log10_prefactor": 12.9}, {"step": "Ti(CH3CH(CH3)O)4* → Ti(CH3CH(CH3)O)4(g)", "rev-vdW-DF2": [3.91, 3.91, -18.0, -10.8, -5.8], "r²SCAN+rVV10": [4.61, 4.61, -25.4, -16.9, -11.0], "optB88-vdW": [4.37, 4.37, -22.9, -14.9, -9.3], "RPBE": [0.33, 0.33, 13.0, 13.1, 13.1], "log10_prefactor": 23.6}], "(CH3)2NNH2*": [{"step": "(CH3)2NNH2* → N(CH3)2* + NH2*", "rev-vdW-DF2": [-1.31, 0.41, 9.6, 10.3, 10.7], "r²SCAN+rVV10": [-1.6, 0.46, 9.1, 9.8, 10.3], "optB88-vdW": [-1.46, 0.35, 10.2, 10.7, 11.1], "RPBE": [-1.65, 0.43, 9.4, 10.1, 10.5], "bonds_at_the_saddle": "N–N 1.82 Å", "log10_prefactor": 13.8}, {"step": "(CH3)2NNH2* → (CH3)2NNH2(g)", "rev-vdW-DF2": [1.15, 1.15, 6.5, 8.4, 9.7], "r²SCAN+rVV10": [1.3, 1.3, 4.9, 7.1, 8.6], "optB88-vdW": [1.26, 1.26, 5.3, 7.4, 8.9], "RPBE": [0.02, 0.02, 13.0, 13.1, 13.1], "log10_prefactor": 18.5}, {"step": "(CH3)2NNH2* → CH3N(CH3)NH* + H*", "values": "as above"}], "CH3CH(CH3)O*": [{"step": "CH3CH(CH3)O* → CH3C(CH3)O* + H*", "values": "as above"}, {"step": "CH3CH(CH3)O* → CH3CHCH3* + O*", "rev-vdW-DF2": [0.35, 1.81, -4.0, -0.8, 1.5], "r²SCAN+rVV10": [0.13, 1.75, -3.4, -0.3, 2.0], "optB88-vdW": [0.2, 1.7, -2.9, 0.1, 2.3], "RPBE": [0.31, 1.56, -1.4, 1.4, 3.4], "bonds_at_the_saddle": "C–O 2.30 Å", "log10_prefactor": 15.1}]}, "the_precursor_alone": {"about": "One dose and purge of the precursor on the clean face at 400 °C, in rev-vdW-DF2's simulation.", "gases_given_off_less_taken_up_per_nm2": {"Ti(CH3CH(CH3)O)4(g)": -1.8, "CH3C(CH3)O(g)": 1.7, "CH3CHCH2(g)": 1.0, "H2(g)": 1.0, "CH3CH2CH3(g)": 0.71, "CH3CH(CH3)OH(g)": 0.031}, "left_on_each_nm2": {"TiO(CH3CH(CH3)O)2*": 1.7}, "one_of_its_routes": "Ti(CH3CH(CH3)O)4(g) → TiO(CH3CH(CH3)O)2* + CH3C(CH3)O(g) + CH3CH2CH3(g)", "steps": [{"step": "Ti(CH3CH(CH3)O)4(g) → Ti(CH3CH(CH3)O)4*", "values": "as above"}, {"step": "Ti(CH3CH(CH3)O)4* → TiO(CH3CH(CH3)O)3* + CH3CHCH3*", "values": "as above"}, {"step": "TiO(CH3CH(CH3)O)3* → TiO(CH3CH(CH3)O)2* + CH3CH(CH3)O*", "values": "as above"}, {"step": "CH3CH(CH3)O* → CH3C(CH3)O* + H*", "values": "as above"}, {"step": "CH3C(CH3)O* → CH3C(CH3)O(g)", "values": "as above"}, {"step": "CH3CHCH3* + H* → CH3CH2CH3*", "values": "as above"}, {"step": "CH3CH2CH3* → CH3CH2CH3(g)", "values": "as above"}]}, "by_thermodynamics": {"about": "Each reactant's most favourable overall reaction by itself or with the film, whatever its rate, among the calculated solids and this network's gases, by rev-vdW-DF2's free energy at 300 °C.", "Ti(CH3CH(CH3)O)4": {"reaction": "TiN(s) + Ti(CH3CH(CH3)O)4(g) → 2 TiO2(s) + 5 C(s) + 1/2 N2(g) + 7 CH4(g)", "electronic energy, and free energy at 200, 300 and 400 °C with each gas at 1 bar, in eV": {"rev-vdW-DF2": [-5.05, -9.42, -10.19, -10.95], "r²SCAN+rVV10": [-5.59, -9.96, -10.73, -11.49], "optB88-vdW": [-5.42, -9.79, -10.56, -11.32], "RPBE": [-4.94, -9.31, -10.08, -10.84]}, "agreement": "The functionals agree on the sign at 300 °C, where they differ by up to 0.65 eV, or 6% of its mean size."}, "(CH3)2NNH2": {"reaction": "(CH3)2NNH2(g) → N2(g) + 2 CH4(g)", "electronic energy, and free energy at 200, 300 and 400 °C with each gas at 1 bar, in eV": {"rev-vdW-DF2": [-1.71, -3.26, -3.54, -3.81], "r²SCAN+rVV10": [-1.76, -3.32, -3.59, -3.87], "optB88-vdW": [-1.83, -3.38, -3.66, -3.94], "RPBE": [-2.3, -3.86, -4.13, -4.41]}, "agreement": "The functionals agree on the sign at 300 °C, where they differ by up to 0.59 eV, or 16% of its mean size."}}, "decomposition_in_the_gas": {"method": "Single points in Gaussian bases in our DFT code, on PBE0-D3(BJ) structures, for the single steps that a search with the learned potential OrbMol-v2 found likeliest. Saddles have transition-state theory's rates, and bonds that break without one a ceiling, from rejoining at every collision. The rates are for 10 Pa of the vapour in 100 Pa of N2, and are forward ones alone, so less is lost where the products rejoin. Surfaces, chains and routes of several steps aren't counted, and can be far faster. Against 5 measured rates of silanes' and aluminium alkyls' eliminations at high pressure, the rates were off by a mean factor of 18.1 in ωB97M-V, 19.8 in PBE0-D3(BJ) and 86.0 in r²SCAN-D4. As free-energy barriers, in ωB97M-V, 8 differences between them of over 0.2 eV (0.68 on average) were 29% off, and 100% had the right sign. So ωB97M-V missed our pass mark (tenfold, with differences under 50% off and 85% right in sign). No transition metal's rate was checked, nor the slowing at low pressure. These rates aren't in the simulation.", "Ti(CH3CH(CH3)O)4": {"fastest_at_400_°C": "Ti(CH3CH(CH3)O)4 → TiH(CH3CH(CH3)O)3 + CH3C(CH3)O", "log10 of the calculated channels' forward rate per second at 200, 300 and 400 °C": {"ωB97M-V": [-7.2, -3.5, -0.9], "PBE0-D3(BJ)": [-8.4, -4.5, -1.8], "r²SCAN-D4": [-7.6, -3.8, -1.2], "ωB97M(2)": [-7.8, -4.0, -1.3]}}, "(CH3)2NNH2": {"fastest_at_400_°C": "(CH3)2NNH2 → N(CH3)2 + NH2", "log10 of a ceiling on the calculated channels' forward rate per second at 200, 300 and 400 °C": {"ωB97M-V": [-9.6, -4.9, -1.7], "PBE0-D3(BJ)": [-8.5, -4.0, -1.1], "r²SCAN-D4": [-6.3, -2.5, 0.1], "ωB97M(2)": [-10.2, -5.3, -2.0], "CCSD(T)": [-9.4, -4.7, -1.6]}}}}, "simulated_growth": {"about": "Simulated every 25 °C. Growth is the metal's atoms a nm² in the last cycle, and counts from 0.15. It's unlimited, as in chemical vapour deposition, if it's over 30 or if a dose of the precursor by itself still deposits over a quarter as much after 200 to 1,900 s of it, on the shared steps, which lack any traps or routes that this cycle's add. That deposit may then still be changing, by tenfold or more. What one reactant deposits otherwise is named at about that share, and etching is a net loss of the metal. Such rates assume an endless supply of gas. Self-limited growth needn't be saturated, since the cycle may clear the residues that stop a reactant by itself. A window is where growth is self-limited, the metal's share of the deposit is within 9 at.% of the film's, the precursor doesn't go on depositing with its residues, and no foreign solid is named. One is named only if it's favoured at the end of every dose (in unlimited growth, of the precursor's), among the elements and the incomplete set of compounds, nearly all binary, that were calculated. The face also has to hold over one atom a nm² of each of its foreign elements, even if only in whole ligands, so a solid may be favoured within a window too. Of several, the one that gains most for each of its atoms is named, though another may be more stable. All four functionals put every checked deposition from a halide, a carbonyl or RuO4 too far uphill, by about half of its enthalpy's mean size, so a lack of growth, or etching, may be false even where they agree.", "doubt": "On a nitride the model has only some of the states through which a real cycle may run, and the metal has to lose its halogens and organic ligands before it joins the film. That can decide the outcome, so a lack of growth may be false. Any metal from the precursor by itself grows at this compound face's rates, though it would soon cover the face, so such growth may be false. The precursor's carbon has no sink in the model's main runs, so any that stays shuts the face, and limits the growth by assumption. A lack of deposition by the precursor alone, or a window's upper end, is therefore no sign that it's stable. In the other limit, if its carbon can also become graphite with no barrier, which may be too easy, the precursor alone first goes on depositing at 450 °C in rev-vdW-DF2. Only bare C atoms and chains become graphite, so any other fragments can jam the face, and delay that by over 100 K.", "rev-vdW-DF2": {"°C": [100, 150, 200, 250, 300, 350, 400], "Ti in a cycle": [0, 0, 0, 0, 0, 0, 0.025], "N in a cycle": [0, 0, 0, 0, 0, 0, 0.025], "Ti from the precursor alone, with no sink for its carbon": [0, 0, 0, 0, 0, 0, 0], "Ti from the precursor alone, if its residues can form solids, and its carbon graphite, with no barrier": [0, 0, 0, 0, 0, 0, 0], "C left in broken ligands by its first dose": [0.91, 0, 0, 0, 0, 0, 0], "at_400_°C_where_the_cycles_give_no_growth": {"left_on_each_nm2": {"TiO(CH3CH(CH3)O)2*": 1.9}, "most_limiting_step": "CH3CH(CH3)O* → CH3C(CH3)O* + H*, in the dose and purge of (CH3)2NNH2. Its barrier on the bare face is 1.33 eV. Made ten times faster both ways, it raises the growth a few cycles later from 0.025 to 0.089, the most of 41 tried that pile up no residue. Over the last 20 of 200 more cycles the mean growth is 0.089 with that haste, and 0.025 without."}}, "r²SCAN+rVV10": {"°C": [100, 150, 200, 250, 300, 350, 400], "Ti in a cycle": [0, 0, 0, 0, 0, 0, 0.017], "N in a cycle": [0, 0, 0, 0, 0, 0, 0.017], "Ti from the precursor alone, with no sink for its carbon": [0, 0, 0, 0, 0, 0, 0], "Ti from the precursor alone, if its residues can form solids, and its carbon graphite, with no barrier": [0, 0, 0, 0, 0, 0, 0], "C left in broken ligands by its first dose": [2.5, 0, 0, 0, 0, 0, 0], "at_400_°C_where_the_cycles_give_no_growth": {"left_on_each_nm2": {"TiO(CH3CH(CH3)O)2*": 1.8, "TiO(CH3CH(CH3)O)*": 0.083}, "most_limiting_step": "TiO(CH3CH(CH3)O)* → TiO* + CH3CH(CH3)O*, in the dose and purge of (CH3)2NNH2. Its barrier on the bare face is 1.96 eV. Made ten times faster both ways, it raises the growth a few cycles later from 0.017 to 0.073, the most of 35 tried that pile up no residue. Over the last 20 of 200 more cycles the mean growth is 0.073 with that haste, and 0.017 without."}}, "optB88-vdW": {"°C": [100, 150, 200, 250, 300, 350, 400], "Ti in a cycle": [0, 0, 0, 0, 0, 0, 0.071], "N in a cycle": [0, 0, 0, 0, 0, 0, 0.071], "Ti from the precursor alone, with no sink for its carbon": [0, 0, 0, 0, 0, 0, 0], "Ti from the precursor alone, if its residues can form solids, and its carbon graphite, with no barrier": [0, 0, 0, 0, 0, 0, 0.018], "C left in broken ligands by its first dose": [0.13, 0, 0, 0, 0, 0, 0], "at_400_°C_where_the_cycles_give_no_growth": {"left_on_each_nm2": {"TiO(CH3CH(CH3)O)2*": 1.8, "TiO(CH3CH(CH3)O)*": 0.11}, "most_limiting_step": "TiO(CH3CH(CH3)O)* → TiO* + CH3CH(CH3)O*, in the dose and purge of (CH3)2NNH2. Its barrier on the bare face is 1.86 eV. Made ten times faster both ways, it raises the growth a few cycles later from 0.071 to 0.23, the most of 40 tried that pile up no residue. Over the last 20 of 200 more cycles the mean growth is 0.23 with that haste, and 0.071 without."}}, "RPBE": {"°C": [100, 150, 200, 250, 300, 350, 400], "Ti in a cycle": [0, 0, 0, 0, 0, 0, 0], "N in a cycle": [0, 0, 0, 0, 0, 0, 0], "Ti from the precursor alone, with no sink for its carbon": [0, 0, 0, 0, 0, 0, 0], "Ti from the precursor alone, if its residues can form solids, and its carbon graphite, with no barrier": [0, 0, 0, 0, 0, 0, 0], "C left in broken ligands by its first dose": [0, 0, 0, 0, 0, 0, 0], "at_400_°C_where_the_cycles_give_no_growth": {"left_on_each_nm2": {}}}, "rev-vdW-DF2, if every adsorbate crowds every other": {"50 to 450 °C": "no growth of TiN", "475 to 575 °C": "self-limited growth; the precursor by itself deposits more if its residues can form TiO", "600 °C": "unlimited growth, with solid Ti4O7 favoured; the precursor by itself deposits more if its residues can form TiO", "625 °C": "unlimited growth, with solid Ti3O5 favoured; the precursor by itself deposits more if its residues can form TiO"}}, "one_simulated_cycle": {"about": "Cycle 14 of rev-vdW-DF2's simulation at 425 °C, on each nm². Only the largest amounts are given.", "doses": [{"dose": "Ti(CH3CH(CH3)O)4", "gases_given_off_less_taken_up": {"CH3C(CH3)O(g)": 0.17, "Ti(CH3CH(CH3)O)4(g)": -0.16, "CH3CHCH2(g)": 0.1, "H2(g)": 0.095, "CH3CH2CH3(g)": 0.06, "H2O(g)": 0.0099}, "left_after_its_purge": {"TiO(CH3CH(CH3)O)2*": 1.9, "TiO(CH3CH(CH3)O)*": 0.073}, "change_in_solids": {}}, {"dose": "(CH3)2NNH2", "gases_given_off_less_taken_up": {"(CH3)2NNH2(g)": -1400000, "NH3(g)": 1400000, "CH3NCH2(g)": 1400000, "HN(CH3)2(g)": 8400, "N2(g)": 2900, "H2(g)": 440, "NHNH(g)": 75}, "left_after_its_purge": {"TiO(CH3CH(CH3)O)2*": 1.7, "TiO(CH3CH(CH3)O)*": 0.084}, "change_in_solids": {"TiN(s)": 0.16}}]}, "simulated_window_up_to_400_°C": {"rev-vdW-DF2": "none", "r²SCAN+rVV10": "none", "optB88-vdW": "none", "RPBE": "none", "agreement": "No functional has one.", "rev-vdW-DF2, if every adsorbate crowds every other": "none", "solids_within_a_cycle": "At 425 °C rev-vdW-DF2 favours solid Ti4O7 after Ti(CH3CH(CH3)O)4, by 0.50 eV an atom. The model keeps such atoms on top, for another dose to remove, so a real film may be less pure, or that solid."}}